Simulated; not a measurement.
{"formula": "Sr2CaSn5", "space_group": "Cmcm", "property": "orbital make-up of the electronic states", "method": {"name": "r²SCAN, with Löwdin's projections of the states", "program": "our DFT code", "known_error": "In our tests on 61 crystals, our DFT code and VASP agreed within 0.05 eV on a centre and 1 point on a share nine times in ten, but another choice of orbitals often changes a share by 10 to 60% of itself, and typically moves a centre by 0.1 eV, or by 0.3 for an early metal's d and 0.7 for a metal's p."}, "notes": ["Our DFT code projects the states on free atoms' orbitals, made orthogonal by Löwdin's method, and our own script averages over energy, so counts and shares are approximate.", "A shell's centre is the mean energy of the middle 80% of its filled states, over all its element's atoms, and its marks are the means around their 10% and 90% points. Its count includes its share of the bonds, so a formally empty shell has one too.", "Energies are from the Fermi level, and states are counted down to −17 eV. A shell may have gaps between its marks, so its centre is a mean and needn't be a level. Weight in a distant band can pull a mark far out, and the centre too.", "Densities of states are of both spins, and are converged to about 5%, except beside narrow peaks and in dips. Those at the Fermi level are averaged over about 0.1 eV, so beside a steep edge they take in its tail.", "The rest of the states lies in shells that aren't named, such as most elements' outer s, or in no orbital, as between the atoms. Most metals' empty p shells aren't projected on, so their neighbours' counts and shares take in part of that weight.", "The empty d shells of Sr and Ca are projected on for the shares, and not for the counts.", "The d shells of Sr and Ca are wide enough to take in part of the neighbours' states, so their weight at the Fermi level can be too high.", "These states are calculated without spin–orbit coupling, which would split Sn 5p."], "structure": {"cell": {"a": 10.621, "b": 8.553, "c": 10.745}, "sites": [["Sr", "8e", 0.2018, 0, 0], ["Ca", "4c", 0, 0.3486, 0.25], ["Sn", "4c", 0, 0.959, 0.25], ["Sn", "8f", 0, 0.3174, 0.5499], ["Sn", "8g", 0.1988, 0.7107, 0.25]], "relaxed_in": "r²SCAN", "starting_structure": "a calculated one from the Materials Project"}, "values": {"filled_shells": {"Sn 5s": {"electrons_per_atom": 1.6, "centre_eV": -7.1, "lower_mark_eV": -10.0, "upper_mark_eV": -3.2}, "Sn 5p": {"electrons_per_atom": 3.1, "centre_eV": -2.41, "lower_mark_eV": -6.2, "upper_mark_eV": -0.7}}, "states_at_the_fermi_level_per_eV_per_atom": 0.38, "mean_states_per_eV_per_atom_in_ranges_from_the_fermi_level": {"−1.5 to 0 eV": 0.47, "−0.3 to 0 eV": 0.43, "0 to 0.3 eV": 0.34, "0 to 1.5 eV": 0.48}, "shares_at_the_fermi_level_percent": {"Sn 5p": 56, "Sr 4d": 24, "Ca 3d": 10, "Sn 5s": 5, "the rest": 6}, "states_at_the_fermi_level_per_eV_per_atom_of_its_element": {"Sr 4d": 0.36, "Ca 3d": 0.29, "Sn 5s": 0.028, "Sn 5p": 0.34}}, "ground_state": {"method": "r²SCAN", "program": "our DFT code", "energy_above_hull_meV_per_atom": 36, "magnetic_order": "none"}, "notes_on_the_results": {"notes": ["Within 1.5 eV of the Fermi level the density of states, per eV and atom and averaged over about 0.1 eV, is highest (0.71) at +1.15 eV. Within 1.5 eV of the Fermi level it is lowest (0.099) at −0.65 eV."]}, "run_times": {"this_property": ["Our DFT code, r²SCAN single point with density of states, 2 runs (16 atoms, 144 k-points, 600-point k-mesh for the density of states): 50 to 53 s each on 16 vCPUs (AMD EPYC).", "Of these, the runs added for the analysis of the shells (methods run: r²SCAN) used 14 vCPU-minutes.", "Of these, the runs added for the analysis of the Fermi level (methods run: r²SCAN) used 13 vCPU-minutes.", "A calculation may also rest on runs that weren't added for it."]}}